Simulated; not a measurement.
{"formula": "Ga2SbAs", "space_group": "P-4m2", "property": "point defect", "of": {"defect": "As vacancy"}, "method": {"name": "DD-RSH-CAM supercell at one k-point, with the atoms held where r²SCAN+rVV10 left them after a search in PBEsol, and corrected for its size", "program": "VASP 6.6.1, with our DFT code for the band gap and the permittivities, and pydefect 0.10.1 for the correction", "known_error": "Seven anion vacancies' levels were 0.2 eV from measured ones on average."}, "notes": ["Charges from +3 to −3 were calculated, in a supercell of 48 atoms whose images lie 11.0 Å apart. There, at one mean-value k-point, away from Γ, VASP relaxed 23 defect structures with PBEsol, and then, with r²SCAN+rVV10, the best at each charge that the defect held. A relaxation stops, often at its first step in the second functional, once it is predicted to gain under 4 meV more in the first or 8 meV in the second, and that gain is counted. One that runs out of steps may have up to 50 meV left. The size correction (after Kumagai and Oba) uses a static permittivity of 15.9. Across a direct gap of only 0.32 eV that permittivity may be too large, and so the correction too small.", "The remaining notes are on the crystal's structure and ground state.", "The ground state's two gaps alone don't show whether spin–orbit coupling has inverted the bands.", "With spin–orbit coupling a gap in r²SCAN+rVV10 is usually too narrow, unless the bands are inverted, so it needn't be nearer the real one than the gap without."], "caution": "Some of these results are doubtful; see the notes after them.", "structure": {"cell": {"a": 4.157, "c": 5.88}, "sites": [["Ga", "2g", 0, 0.5, 0.2672], ["Sb", "1a", 0, 0, 0], ["As", "1c", 0.5, 0.5, 0.5]], "relaxed_in": "r²SCAN+rVV10", "starting_structure": "an ordered model of a disordered alloy, made by putting other elements into a structure from the Materials Project or the Crystallography Open Database and relaxing it with the learned potential PET-OMat"}, "values": {"host_band_gap_eV": 0.69, "stable_charges": null, "transition_levels": [{"charges": "+1/-1", "above_valence_band_eV": null, "below_conduction_band_eV": null}, {"charges": "-1/-3", "above_valence_band_eV": null, "below_conduction_band_eV": null}]}, "ground_state": {"method": "r²SCAN+rVV10", "program": "our DFT code", "energy_above_hull_meV_per_atom": 35, "magnetic_order": "none"}, "notes_on_the_results": {"notes": ["VASP then ran DD-RSH-CAM on five of the defect's structures and on the perfect cell, with the atoms held. Those are the states that were stable in r²SCAN or might become so, and the hybrid hasn't tested any other charge. The valence-band top is the perfect cell's highest level, moved by r²SCAN's step from its k-point to the true top, and the gap of 0.7 eV is DD-RSH-CAM's by our DFT code. These values leave out spin–orbit coupling, which narrows the ground state's gap by 0.18 eV. DD-RSH-CAM's share of exact exchange falls from 100% at short range to 7% at long range, which is the inverse of the crystal's electronic permittivity, and is half way between at 0.4 Å.", "The study in r²SCAN has these doubts. The closed shell at a charge of −1 came out unstable beside a stable open one, from whose structure it wasn't started. So a lower form or spin of it may have been missed, and its energy and levels aren't settled. That charge may be the lowest in mid-gap, so the energy there isn't settled. The hybrid ran only on its structures, so a level beside a charge of −1 isn't settled here either.", "As the Fermi level rises through the gap, the defect's charge seems to go from +1 to −1, then −3. (+1/−1) isn't settled, and came out 0.55 eV above the valence-band top and 0.14 eV below the conduction-band bottom. It takes more than one electron at once, but there the charge 0 lies 0.10 eV higher, so near that a negative U isn't shown. (−1/−3) isn't settled, and came out 0.67 eV above the valence-band top and 0.02 eV below the conduction-band bottom. It takes more than one electron at once, but there the charge −2 lies 0.02 eV higher, so near that a negative U isn't shown.", "Counting from the valence-band top, the study from r²SCAN+rVV10's energies, in HSE06's gap of 0.7 eV, has (+1/−2) at 0.26 eV; (−2/−3) at 0.59 eV. That puts (+1/−2) 0.40 eV and (−2/−3) 0.07 eV below HSE06's conduction-band bottom. Not all of that study's levels are settled.", "At a charge of +1, its 4 nearest Ga (at first 2.49 Å away) move by up to 0.6 Å outwards and 0.5 Å inwards. At a charge of −1, its 4 nearest Ga (at first 2.49 Å away) move about 0.4 Å inwards. At a charge of −3, one Ga atom nearby moves 2.8 Å, into the empty site, and then has 3 Ga at 2.42 Å.", "That near the conduction-band bottom, and at so high a charge, (−1/−3) may not lie in the gap at all, given the error of the correction for the cell's size.", "At a charge of −3 it has in effect become Ga on As's site beside a vacancy of Ga. No barrier to that change was calculated, so a plain vacancy may persist, with other levels. Only the nearest neighbours are listed, so longer bonds may be left out.", "The remaining notes are on the crystal's structure and ground state.", "In r²SCAN+rVV10, a gap as narrow as this crystal's is often half the real one, or less."]}, "run_times": {"this_property": ["Our DFT code, r²SCAN DFPT permittivity and Born charges with their ground state (4 atoms, 392 k-points, 4,400-point k-mesh for the density and further k-points of its own for the field's response): 1.7 min on 4 vCPUs (AMD EPYC).", "Our DFT code, RPA@r²SCAN dielectric matrix at one q-point with its ground state (4 atoms, 4 k-points, 912 empty bands, 150 eV screening cutoff): 7 s on 16 vCPUs (AMD EPYC).", "Our DFT code, DD-RSH-CAM single point (4 atoms, 245 k-points): 32 s on 16 vCPUs (AMD EPYC).", "Our DFT code, DD-RSH-CAM's screened stand-in single point with band energies (4 atoms, 245 k-points, bands at 3 k-points): 53 s on 16 vCPUs (AMD EPYC).", "Our DFT code, r²SCAN single point, 2 runs (4 atoms): 5 s (96 k-points) and 7 s (392 k-points) on 4 vCPUs (AMD EPYC).", "Our DFT code, r²SCAN single point with band energies, 4 runs (4 atoms): from 7 s (216 k-points, bands at 13 k-points) to 9 s (216 k-points, bands at 138 k-points) on 4 vCPUs (AMD EPYC), summing to 30 s.", "Our DFT code, HSE06 single point with band energies (4 atoms, 245 k-points, bands at 3 k-points): 44 s on 16 vCPUs (AMD EPYC).", "Our DFT code, r²SCAN DFPT Γ-point phonons, permittivity and Born charges with their ground state (4 atoms, 392 k-points, 4,400-point k-mesh for the density and further k-points of its own for the field's response): 47 s on 16 vCPUs (AMD EPYC).", "pydefect, finite-size charge corrections, 30 runs: 2 to 4 s each on 4 vCPUs, summing to 67 s.", "Its runs, timed or not, include those on the perfect crystal, and the semilocal search for the defect's structures."]}}